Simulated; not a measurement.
{"formula": "BaZn2SnSi", "space_group": "I4mm", "property": "electric field gradients and quadrupole couplings", "method": {"name": "r²SCAN", "program": "dft", "known_error": "In our tests on 74 crystals, 83 quadrupole couplings of various elements lay typically 10% from the measured ones, and within 25% four times in five, though small ones can be far off."}, "notes": ["The gradients are for atoms at rest. Vzz is the tensor's principal value of largest size. A coupling is the size of eQVzz/h, for the isotope's tabulated quadrupole moment Q (Stone, IAEA, INDC(NDS)-0833, 2021).", "Spin–orbit coupling is left out, which can move the gradients at and beside Sn. In our tests it moved some heavy elements' by next to nothing, and Bi's in Bi₂Se₃ by over half."], "caution": "Some of these results are doubtful; see the notes after them.", "structure": {"cell": {"a": 4.642, "c": 10.723}, "sites": [["Ba", "2a", 0, 0, 0], ["Zn", "4b", 0, 0.5, 0.2384], ["Sn", "2a", 0, 0, 0.3761], ["Si", "2a", 0, 0, 0.6268]], "relaxed_in": "r²SCAN", "starting_structure": "a calculated one from the Open Quantum Materials Database"}, "values": {"sites": {"Ba": {"Vzz_1e21_V_per_m2": 4.46, "asymmetry": 0.0, "isotope": "137Ba", "quadrupole_coupling_size_MHz": 25.4, "highest_NQR_line_MHz": 12.7}, "Zn": {"Vzz_1e21_V_per_m2": -2.03, "asymmetry": 0.86, "Vzz_axis": "along c", "isotope": "67Zn", "quadrupole_coupling_size_MHz": 5.99, "highest_NQR_line_MHz": 1.62}, "Sn": {"Vzz_1e21_V_per_m2": 10.1, "asymmetry": 0.0}, "Si": {"Vzz_1e21_V_per_m2": 2.59, "asymmetry": 0.0}}}, "ground_state": {"method": "r²SCAN", "program": "dft", "energy_above_hull_meV_per_atom": 36, "magnetic_order": "none"}, "notes_on_the_results": {"notes": ["At Ba, Sn and Si, a coarser mesh of k-points may change the gradient by up to a quarter, or by 0.04 × 10²¹ V/m² where it is small.", "Where the asymmetry is near 1, Vzz's sign and axis say little."]}, "run_times": {"this_property": ["r²SCAN single point with electric field gradients (5 atoms, 3,888 k-points): 14 s on 16 vCPUs (AMD EPYC).", "r²SCAN single point with electric field gradients (5 atoms, 1,600 k-points): 21 s on 4 vCPUs (AMD EPYC).", "Together these used 5.1 vCPU-minutes."]}}